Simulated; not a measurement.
{"formula": "Sr3CaI8", "space_group": "R-3m", "property": "electric field gradients and quadrupole couplings", "method": {"name": "r²SCAN+rVV10", "program": "dft", "known_error": "In our tests on 74 crystals, 83 quadrupole couplings of various elements lay typically 10% from the measured ones, and within 25% four times in five, though small ones can be far off."}, "notes": ["The gradients are for atoms at rest. Vzz is the tensor's principal value of largest size. A coupling is the size of eQVzz/h, for the isotope's tabulated quadrupole moment Q (Stone, IAEA, INDC(NDS)-0833, 2021). A site's number counts its element's sites in the structure's order.", "Spin–orbit coupling is left out, which can move the gradients at and beside I. In our tests it moved some heavy elements' by next to nothing, and Bi's in Bi₂Se₃ by over half.", "The remaining notes are on the crystal's structure and ground state.", "The gap of a halide in r²SCAN+rVV10 is typically 25 to 35% too narrow, by our tests.", "With spin–orbit coupling a gap in r²SCAN+rVV10 is usually too narrow, so it needn't be nearer the real one than the gap without."], "caution": "The crystal's structure or ground state is in some doubt; see the notes after the results.", "structure": {"cell": {"a": 9.376, "c": 20.917}, "sites": [["Sr", "9d", 0.5, 0, 0.5], ["Ca", "3b", 0, 0, 0.5], ["I", "6c", 0, 0, 0.2535], ["I", "18h", 0.1605, 0.8395, 0.5851]], "relaxed_in": "r²SCAN+rVV10", "starting_structure": "a calculated one from the Alexandria database"}, "values": {"sites": {"Sr": {"Vzz_1e21_V_per_m2": 1.44, "asymmetry": 0.12, "isotope": "87Sr", "quadrupole_coupling_size_MHz": 10.6, "highest_NQR_line_MHz": 1.77}, "Ca": {"Vzz_1e21_V_per_m2": 0.26, "asymmetry": 0.0, "isotope": "43Ca", "quadrupole_coupling_size_MHz": 0.255, "highest_NQR_line_MHz": 0.055}, "I1": {"Vzz_1e21_V_per_m2": -1.03, "asymmetry": 0.0, "Vzz_axis": "along c", "isotope": "127I", "quadrupole_coupling_size_MHz": 17.2, "highest_NQR_line_MHz": 5.16}, "I2": {"Vzz_1e21_V_per_m2": 4.09, "asymmetry": 0.55, "Vzz_axis": "at 24° to its shortest bond (to Ca)", "isotope": "127I", "quadrupole_coupling_size_MHz": 68.0, "highest_NQR_line_MHz": 19.4}}}, "ground_state": {"method": "r²SCAN+rVV10", "program": "dft", "energy_above_hull_meV_per_atom": 14, "magnetic_order": "none"}, "notes_on_the_results": {"notes": ["By Löwdin's projections, I1's p orbital along the axis of Vzz holds 1.79 electrons, and the two across it 1.78 each on average; I2's p orbital along the axis of Vzz holds 1.78 electrons, and the two across it 1.80 each on average. These counts move charge from anions to cations, so they compare only between sites with like neighbours, and to about 0.03 electron. In our tests an imbalance of under 0.2 electron followed the gradient poorly.", "The remaining notes are on the crystal's structure and ground state.", "Learned potentials relaxed some other structures of this formula and put them higher, and DFT didn't calculate them, so one may still be lower."]}, "run_times": {"this_property": ["r²SCAN+rVV10 single point with electric field gradients (12 atoms, 80 k-points): 27 s on 4 vCPUs (Intel Xeon).", "r²SCAN+rVV10 single point (12 atoms, 80 k-points): 47 s on 4 vCPUs (Intel Xeon).", "Together these used 4.9 vCPU-minutes."]}}